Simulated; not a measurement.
{"formula": "RuBr3F", "space_group": "P2/c", "property": "magnetic ground state among collinear orders", "method": {"name": "r²SCAN+rVV10", "program": "dft", "known_error": "On oxides and halides that come out as metals without a U in our tests, it told rightly whether a magnet has a net moment or is an antiferromagnet in 25 of 44, and gave moments to 32 of 38 that have no magnetic order. Its competing phases and elements may have used any of our builds. Put on one zero, their energies agreed within 0.13 meV per atom in nine of ten, but about one magnetic run in fifty ended in another state."}, "notes": ["The moments are spins alone, and a site's is that within a sphere whose radius is about 0.4 of its atom's shortest bond. That holds only a third to three quarters of a 4d or 5d ion's spin.", "A label such as Br3 counts that element's sites, in the structure's order.", "Without a U, r²SCAN+rVV10 can turn an insulating oxide or halide with moments into a metal.", "r²SCAN+rVV10 can give a metal moments that are too large, or that the real one lacks, and can choose the wrong order."], "caution": "Some of these results are doubtful; see the notes after them.", "values": {"magnetic_order": "antiferromagnetic", "kind_of_order_is_decided_in_this_method": true, "net_moment_μB_per_formula_unit": 0.0, "site_moments_μB": {"Ru": [0.79, -0.79], "Br3": [0.17, -0.17]}, "list_of_orders": [{"order": "the ground state's order (spins opposed in all of the Ru–Ru pairs at 3.28 Å, none at 3.65 Å and none at 6.19 Å)", "energy_meV_per_magnetic_atom": -6.3}, {"order": "spins opposed in none of the Ru–Ru pairs at 3.28 Å, all at 3.65 Å and none at 6.19 Å", "energy_meV_per_magnetic_atom": -3.7}, {"order": "spins opposed in all of the Ru–Ru pairs at 3.28 Å, none at 3.65 Å and all at 6.19 Å", "energy_meV_per_magnetic_atom": -3.2}, {"order": "spins opposed in all of the Ru–Ru pairs at 3.28 Å, all at 3.65 Å and all at 6.19 Å", "energy_meV_per_magnetic_atom": -2.6}, {"order": "parallel spins", "energy_meV_per_magnetic_atom": 0}]}, "structure": {"cell": {"a": 6.496, "b": 8.301, "c": 10.916, "beta": 94.84}, "sites": [["Ru", "4g", 0.0763, 0.1595, 0.1098], ["Br", "4g", 0.0036, 0.4502, 0.1233], ["Br", "4g", 0.1123, 0.1407, 0.5933], ["Br", "4g", 0.4023, 0.2004, 0.0376], ["F", "4g", 0.1832, 0.135, 0.2919]], "relaxed_in": "r²SCAN+rVV10", "starting_structure": "a calculated one from the Alexandria database"}, "ground_state": {"method": "r²SCAN+rVV10", "program": "dft", "energy_above_hull_meV_per_atom": 117}, "notes_on_the_results": {"notes": ["By their coarse meshes of k-points, the list's energies can be several meV off.", "Spins are opposed in all of the Ru–Ru pairs at 3.30 Å and in none at 3.65 Å. The spins form alternating (1 0 −1) layers, 2.9 Å apart.", "This is the lowest state found from 24 collinear starts. The list's distances and energies, per Ru, are from rougher runs with fewer k-points, on the structure relaxed from parallel spins. With the two compared states relaxed and with the full k-points, this state lies 6.2 meV per Ru below parallel spins. The list leaves out further states, from −1.6 up.", "The ground state leaves out spin–orbit coupling, which is strong on Ru, and can change or remove the moments, and with them the order and any gap."]}}